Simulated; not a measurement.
{"formula": "Ag4Au4Sb", "space_group": "I4/mmm", "property": "plasma frequency and Fermi velocity", "method": {"name": "r²SCAN", "program": "The DFT code and BoltzTraP2 26.3.1", "known_error": "In our tests on 28 metals, its plasma frequencies missed the measured ones by 13% in the median and were mostly too high, most of all in the magnets Fe and FeSn, at 1.7 and 2.6 times the measured."}, "notes": ["BoltzTraP2 interpolated the bands from 780 irreducible k-points. The sums over the Fermi surface are at 300 K, without spin–orbit coupling. The plasma frequency is Drude's, unscreened. All electrons are taken to have one mean free path λ, which isn't calculated. Correlations that make electrons heavier are left out."], "structure": {"cell": {"a": 8.724, "c": 4.312}, "sites": [["Ag", "8h", 0.3297, 0.3297, 0], ["Au", "8i", 0.3357, 0, 0], ["Sb", "2a", 0, 0, 0]], "relaxed_in": "r²SCAN", "starting_structure": "a calculated one from the Alexandria database"}, "values": {"plasma_frequency_eV": 5.89, "rms_fermi_velocity_1e5_m_per_s": 9.39, "resistivity_times_mean_free_path_1e-16_ohm_m2": 13.8, "lowest_plasma_frequency_eV": 5.86, "highest_plasma_frequency_eV": 5.94, "resistivity_times_mean_free_path_along_best_axis_1e-16_ohm_m2": 12.6, "resistivity_times_mean_free_path_along_worst_axis_1e-16_ohm_m2": 14.5}, "ground_state": {"method": "r²SCAN", "program": "dft", "energy_above_hull_meV_per_atom": 62, "magnetic_order": "none"}, "notes_on_the_results": {"notes": ["The plasma frequency is 5.86 eV in the ab plane and 5.94 along c, with a root mean square of 5.89. On their own k-mesh, these sums have 0.27 states per eV and atom at the Fermi level.", "The resistivity times λ is 14.5 × 10⁻¹⁶ Ω m² in the ab plane and 12.6 along c, with a harmonic mean of 13.8."]}, "run_times": {"this_property": ["r²SCAN single point with band energies, 2 runs (9 atoms, 320 k-points): 16 s (bands at 78 k-points) and 20 s (bands at 120 k-points) on 4 vCPUs (AMD EPYC).", "r²SCAN single point with band energies, 5 runs (9 atoms, 320 k-points): from 14 s (bands at 320 k-points) to 19 s (bands at 780 k-points) on 16 vCPUs (AMD EPYC), summing to 80 s.", "BoltzTraP2, band interpolation and Boltzmann transport, 4 runs (9 atoms, 4 bands): from 9 s (357 irreducible k-points) to 13 s (120 irreducible k-points) on 4 vCPUs, summing to 46 s.", "Together these used 27 vCPU-minutes."]}}